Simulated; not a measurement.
{"formula": "Sc6Ni5Pt", "space_group": "Cmmm", "property": "electric field gradients and quadrupole couplings", "method": {"name": "r²SCAN", "program": "our DFT code", "known_error": "These runs use's own PAW data, which differ from the ground state's."}, "notes": ["The gradients are for atoms at rest. Vzz is the tensor's principal value of largest size. A coupling is the size of eQVzz/h, for the isotope's tabulated quadrupole moment Q (Stone, IAEA, INDC(NDS)-0833, 2021). A site's number counts its element's sites in the structure's order.", "Spin–orbit coupling is left out, which can move the gradients at and beside Pt. In our tests it moved some heavy elements' by next to nothing, and Bi's in Bi₂Se₃ by over half.", "We haven't compared a gradient at Pt with measurement, so the known error doesn't cover it."], "caution": "Some of these results are doubtful; see the notes after them.", "structure": {"cell": {"a": 4.48, "b": 13.439, "c": 6.366}, "sites": [["Sc", "4k", 0, 0, 0.2442], ["Sc", "8n", 0, 0.3307, 0.2473], ["Ni", "2b", 0.5, 0, 0], ["Ni", "4i", 0, 0.1641, 0], ["Ni", "4j", 0, 0.1676, 0.5], ["Pt", "2c", 0.5, 0, 0.5]], "relaxed_in": "r²SCAN", "starting_structure": "a calculated one from the Alexandria database"}, "values": {"sites": {"Sc1": {"Vzz_1e21_V_per_m2": 0.62, "asymmetry": 0.81, "isotope": "45Sc", "quadrupole_coupling_size_MHz": 3.31, "highest_NQR_line_MHz": 0.659}, "Sc2": {"Vzz_1e21_V_per_m2": -0.41, "asymmetry": 0.74, "isotope": "45Sc", "quadrupole_coupling_size_MHz": 2.2, "highest_NQR_line_MHz": 0.443}, "Ni1": {"Vzz_1e21_V_per_m2": -0.62, "asymmetry": 0.5, "isotope": "61Ni", "quadrupole_coupling_size_MHz": 2.44, "highest_NQR_line_MHz": 1.27}, "Ni2": {"Vzz_1e21_V_per_m2": 0.3, "asymmetry": 0.4, "isotope": "61Ni", "quadrupole_coupling_size_MHz": 1.17, "highest_NQR_line_MHz": 0.601}, "Ni3": {"Vzz_1e21_V_per_m2": 0.24, "asymmetry": 0.83, "isotope": "61Ni", "quadrupole_coupling_size_MHz": 0.933, "highest_NQR_line_MHz": 0.518}, "Pt": {"Vzz_1e21_V_per_m2": -1.56, "asymmetry": 0.38, "Vzz_axis": "along b"}}}, "ground_state": {"method": "r²SCAN", "program": "our DFT code", "energy_above_hull_meV_per_atom": 5, "magnetic_order": "none"}, "notes_on_the_results": {"notes": ["At Pt, a coarser mesh of k-points changes the gradient by 14%.", "By Löwdin's projections in our DFT code, Pt's d orbitals hold 9.01 electrons, and dxy + dx²−y² − (dxz + dyz)/2 − dz² is 0.00, with z along the axis of Vzz. These counts move charge from anions to cations, so they compare only between sites with like neighbours, and to about 0.03 electron. A positive imbalance makes Vzz more positive, but uneven p orbitals, which aren't counted, often outweigh it.", "The gradient at Pt is what is left of large parts that cancel.", "The gradient at Ni1, Ni2 and Ni3 is less sure than the known error says. In our repeats of gradients over 0.3 × 10²¹ V/m² that passed our other checks, our DFT code's and VASP's sizes differed by over a quarter at 17 of 48 sites of Ni, against 4% of the sites of most other elements.", "At Sc1, Sc2, Ni1, Ni2 and Ni3, a coarser mesh of k-points may change the gradient by up to a quarter, or by 0.04 × 10²¹ V/m² where it is small.", "Where the asymmetry is near 1, Vzz's sign and axis say little."]}, "run_times": {"this_property": ["Our DFT code, r²SCAN single point with electric field gradients (12 atoms, 960 k-points): 2.1 min on 4 vCPUs (Intel Xeon).", "Our DFT code, r²SCAN single point with electric field gradients on a coarser k-mesh as a check (12 atoms, 480 k-points): 83 s on 4 vCPUs (Intel Xeon).", "Our DFT code, r²SCAN single point (12 atoms, 480 k-points): 21 s on 16 vCPUs (AMD EPYC).", "Together these used 19 vCPU-minutes."]}}